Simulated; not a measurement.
{"formula": "KCu2OsBr8", "space_group": "P-1", "property": "magnetic ground state among collinear orders", "method": {"name": "r²SCAN+U+rVV10 (U = 3 eV on Cu)", "program": "dft", "known_error": "It can choose the wrong order, or give one to a crystal that really has none, and on three antiferromagnets of divalent Cu in our tests, r²SCAN with a U made the strongest coupling 1.3 to 1.9 times the measured one. Its competing phases and elements may have used any of our builds. Put on one zero, their energies agreed within 0.13 meV per atom in nine of ten, but about one magnetic run in fifty ended in another state."}, "notes": ["The moments are spins alone, and a site's is that within a sphere whose radius is about 0.4 of its atom's shortest bond. That holds only a third to three quarters of a 4d or 5d ion's spin.", "A label such as Br2 counts that element's sites, in the structure's order.", "The values with spin–orbit coupling rest on a further run, with no atom moved and the spins started along c. All the others leave it out.", "The ground state's two gaps alone don't show whether spin–orbit coupling has inverted the bands.", "The magnetic orders were compared without spin–orbit coupling, which is strong on Os, and can change which is lowest."], "caution": "Some of these results are doubtful; see the notes after them.", "structure": {"cell": {"a": 6.434, "b": 6.851, "c": 8.908, "alpha": 115.57, "beta": 95.34, "gamma": 95.57}, "sites": [["K", "1a", 0, 0, 0], ["Cu", "2i", 0.3665, 0.359, 0.8332], ["Os", "1b", 0, 0, 0.5], ["Br", "2i", 0.0474, 0.7103, 0.2148], ["Br", "2i", 0.1618, 0.7889, 0.6287], ["Br", "2i", 0.3493, 0.2181, 0.5336], ["Br", "2i", 0.512, 0.7394, 0.9537]], "relaxed_in": "r²SCAN+U+rVV10 (U = 3 eV on Cu)", "starting_structure": "a calculated one from the Alexandria database"}, "values": {"magnetic_order": "antiferromagnetic", "kind_of_order_is_decided_in_this_method": true, "net_moment_μB_per_formula_unit": 0.0, "site_moments_μB": {"Cu": [0.2, -0.2], "Os": [1.29, -1.29], "Br2": [0.1, -0.1], "Br3": [0.05, -0.05], "Br4": [0.07, -0.07]}, "with_spin_orbit": {"sizes_of_spin_moments_μB": {"Cu": 0.19, "Os": 1.2}}, "without_it_on_the_same_k_points": {"sizes_of_spin_moments_μB": {"Cu": 0.2, "Os": 1.28}}, "list_of_orders": [{"order": "the ground state's order (spins opposed in all of the Os–Os pairs at 6.41 Å, all at 6.92 Å and all at 8.61 Å)", "energy_meV_per_magnetic_atom": -28}, {"order": "spins opposed in none of the Os–Os pairs at 6.41 Å, all at 6.92 Å and none at 8.61 Å", "energy_meV_per_magnetic_atom": -23}, {"order": "spins opposed in all of the Os–Os pairs at 6.41 Å, none at 6.92 Å and all at 8.61 Å", "energy_meV_per_magnetic_atom": -7.1}, {"order": "parallel spins", "energy_meV_per_magnetic_atom": 0}]}, "ground_state": {"method": "r²SCAN+U+rVV10", "program": "dft", "energy_above_hull_meV_per_atom": 45}, "notes_on_the_results": {"notes": ["By their coarse meshes of k-points, the list's energies can be several meV off.", "The crystal's relaxation moved far from the starting structure.", "The crystal's strongest bonds, judged by their lengths, formed layers before its relaxation, and now form a three-dimensional network.", "Spins are opposed in all of the Os–Os pairs at 6.43 Å and in all at 6.85 Å. The spins form alternating (1 −1 0) layers, 4.8 Å apart. With its spins parallel, the net moment is 3.00 μB per formula unit, which counts the spin outside the spheres too.", "This is the lowest state found from 23 collinear starts. The list's distances and energies, per Os, are from rougher runs with fewer k-points, on the structure relaxed from parallel spins. With the two compared states relaxed and with the full k-points, this state lies 32 meV per Os below parallel spins. The list leaves out further states, from +14.0 up.", "The crystal has moments on Os, which has no U, and in our tests on such compounds so narrow a gap in r²SCAN+U+rVV10 was typically a seventh of HSE06's."]}}